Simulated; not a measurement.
{"formula": "BaMgNiF6", "space_group": "P-31c", "property": "orbital make-up of the electronic states", "method": {"name": "r²SCAN+U (U = 2.4 eV on Ni), with Löwdin's projections of the states", "program": "our DFT code", "known_error": "In our tests on eleven compounds of Cr to Ni, VASP's U, which acts on other orbitals than our DFT code's, gave the d states 1 to 9 points more of the valence edge, in one made the lowest empty state another band's, and moved the d states' centre up by up to 0.4 eV and the anion's p down by up to 0.6 in the five where those were compared, while another choice of orbitals often changes a share by 10 to 60% of itself."}, "notes": ["Our DFT code projects the states on free atoms' orbitals, made orthogonal by Löwdin's method, and our own script averages over energy, so counts and shares are approximate.", "A shell's centre is the mean energy of the middle 80% of its filled states, over all its element's atoms, and its marks are the means around their 10% and 90% points. Its count includes its share of the bonds, so a formally empty shell has one too.", "What a shell has below the lowest energy that is counted, as in the 2s bands of N, O and F, is left out, so its count can be short.", "Energies are from the valence-band top, and states are counted down to −12 eV, or −17 for Ba 5p. A shell may have gaps between its marks, so its centre is a mean and needn't be a level. Weight in a distant band can pull a mark far out, and the centre too.", "The U lowers the filled states of the shell that it acts on and raises the empty ones, so these figures depend on its size.", "The shares of the highest filled and the lowest empty state are means over any states that are degenerate with them. Those within 0.3 eV can differ, since a flatter band nearby can outweigh that state.", "The rest of the states lies in shells that aren't named, such as most elements' outer s, or in no orbital, as between the atoms. Most metals' empty p shells aren't projected on, so their neighbours' counts and shares take in part of that weight.", "The empty d shell of Ba is projected on for the shares, and not for the counts.", "The d shell of Ba is wide enough to take in part of the neighbours' states, so its weight in the filled states can be too high.", "These states are calculated without spin–orbit coupling, which would split Ba 5p.", "The remaining notes are on the crystal's structure and ground state.", "In our tests on five chlorides and bromides, the gap in r²SCAN with a U was up to 1.5 eV too narrow. We have tested no fluoride, whose gap may be several eV too narrow.", "r²SCAN+U can choose the wrong magnetic order, or give one to a crystal that really has none."], "caution": "The crystal's structure or ground state is in some doubt; see the notes after the results.", "structure": {"cell": {"a": 5.296, "c": 11.162}, "sites": [["Ba", "2b", 0, 0, 0], ["Mg", "2c", "1/3", "2/3", 0.25], ["Ni", "2d", "2/3", "1/3", 0.25], ["F", "12i", 0.0032, 0.3791, 0.1502]], "relaxed_in": "r²SCAN+U (U = 2.4 eV on Ni)", "starting_structure": "a calculated one from the Alexandria database"}, "values": {"filled_shells": {"Ba 5p": {"electrons_per_atom": 6.0, "centre_eV": -9.54, "lower_mark_eV": -9.6, "upper_mark_eV": -8.2}, "Ni 3d": {"electrons_per_atom": 8.1, "centre_eV": -1.36, "lower_mark_eV": -4.3, "upper_mark_eV": 0.0}, "F 2p": {"electrons_per_atom": 5.8, "centre_eV": -2.6, "lower_mark_eV": -4.0, "upper_mark_eV": -1.3}}, "shares_within_0.3_eV_of_the_valence_band_top_percent": {"Ni 3d": 68, "F 2p": 31, "the rest": 1}, "shares_within_0.3_eV_of_the_conduction_band_bottom_percent": {"Ni 3d": 88, "F 2p": 8, "Ba 5d": 1, "the rest": 2}, "shares_of_the_highest_filled_state_percent": {"Ni 3d": 77, "F 2p": 22, "the rest": 1}, "shares_of_the_lowest_empty_state_percent": {"Ni 3d": 88, "F 2p": 7, "Ba 5d": 3, "the rest": 2}, "other_spins_edge_below_the_valence_band_top_eV": 0.12, "other_spins_edge_above_the_conduction_band_bottom_eV": 0.49, "top_and_bottom_have_opposite_spins": false}, "ground_state": {"method": "r²SCAN+U", "program": "our DFT code", "energy_above_hull_meV_per_atom": 28, "magnetic_order": "ferromagnetic", "kind_of_order_is_decided_in_this_method": false}, "notes_on_the_results": {"notes": ["The highest energy at which Ba 5p holds most of the states is −9.43 eV, and the next band begins 4.75 eV above that.", "The remaining notes are on the crystal's structure and ground state.", "The magnetic order is undecided, since the lowest states are too close to rank with confidence."]}, "run_times": {"this_property": ["Our DFT code, r²SCAN+U single point with density of states, 2 runs (18 atoms, 108 k-points, 720-point k-mesh for the density of states, spin-polarised): 37 to 38 s each on 16 vCPUs (AMD EPYC).", "Of these, the runs added for the analysis of the shells (methods run: r²SCAN+U) used 9.9 vCPU-minutes.", "Of these, the runs added for the analysis of the band edges (methods run: r²SCAN+U) used 10 vCPU-minutes.", "A calculation may also rest on runs that weren't added for it."]}}